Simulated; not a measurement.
{"formula": "CaPdSi", "space_group": "Pnma", "property": "Bader charges", "method": {"name": "r²SCAN, with Bader's analysis of the density", "program": "our DFT code", "known_error": "In our tests on over 100 crystals, our DFT code's and VASP's mean charges of an element differed by 0.01 e in the median, and by about 0.3 e at most, in perchlorates, where our DFT code's match a calculation with all the electrons."}, "notes": ["A Bader charge is not an oxidation state: in a salt it's usually smaller, and in an alloy it also counts how the atoms share the space.", "Our own script averages the atoms' charges, and gives any maximum of the density on a bond between two like atoms of a non-metal or metalloid to those atoms.", "Electrons between the atoms, as in an electride, count as an atom's unless the density has a maximum there."], "caution": "The crystal's structure or ground state is in some doubt; see the notes after the results.", "structure": {"cell": {"a": 7.138, "b": 4.4, "c": 7.235}, "sites": [["Ca", "4c", 0.008, 0.25, 0.1897], ["Pd", "4c", 0.3171, 0.25, 0.9077], ["Si", "4c", 0.1796, 0.25, 0.5856]], "relaxed_in": "r²SCAN", "starting_structure": "a calculated one from the Alexandria database"}, "values": {"mean_charges_e": {"Ca": 1.37, "Pd": -1.09, "Si": -0.28}, "mean_basin_volumes_Å3": {"Ca": 13.1, "Pd": 23.6, "Si": 20.1}}, "ground_state": {"method": "r²SCAN", "program": "our DFT code", "energy_above_hull_meV_per_atom": 57, "magnetic_order": "none"}, "notes_on_the_results": {"notes": ["The remaining notes are on the crystal's structure and ground state.", "Another structure of this formula, one from the Materials Project in space group P2_1/c, lies 49 meV per atom below the crystal."]}, "run_times": {"this_property": ["Our DFT code, r²SCAN single point with Bader charges (12 atoms, 400 k-points): 18 s on 16 vCPUs (AMD EPYC)."]}}